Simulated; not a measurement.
{"formula": "La4CTe2S", "space_group": "P2/m", "property": "orbital make-up of the electronic states", "method": {"name": "r²SCAN+rVV10, with Löwdin's projections of the states", "program": "our DFT code", "known_error": "In our tests on 61 crystals, our DFT code and VASP agreed within 0.05 eV on a centre and 1 point on a share nine times in ten, but another choice of orbitals often changes a share by 10 to 60% of itself, and typically moves a centre by 0.1 eV, or by 0.3 for an early metal's d and 0.7 for a metal's p."}, "notes": ["Our DFT code projects the states on free atoms' orbitals, made orthogonal by Löwdin's method, and our own script averages over energy, so counts and shares are approximate.", "A shell's centre is the mean energy of the middle 80% of its filled states, over all its element's atoms, and its marks are the means around their 10% and 90% points. Its count includes its share of the bonds, so a formally empty shell has one too.", "Energies are from the Fermi level, and states are counted down to −12 eV, or −17 for La 5d, C 2p, Te 5s, Te 5p and S 3p. A shell may have gaps between its marks, so its centre is a mean and needn't be a level. Weight in a distant band can pull a mark far out, and the centre too.", "Densities of states are of both spins, and are converged to about 5%, except beside narrow peaks and in dips. Those at the Fermi level are averaged over about 0.1 eV, so beside a steep edge they take in its tail.", "The rest of the states lies in shells that aren't named, such as most elements' outer s, or in no orbital, as between the atoms. Most metals' empty p shells aren't projected on, so their neighbours' counts and shares take in part of that weight.", "The d shell of La is wide enough to take in part of the neighbours' states, so its weight in the filled states and at the Fermi level can be too high.", "The f shell of La is empty in the free atom, so its count is mixed in from other states, and its weight in the filled states and at the Fermi level depends much on the projection.", "These states are calculated without spin–orbit coupling, which would split Te 5p."], "values": {"filled_shells": {"La 5d": {"electrons_per_atom": 2.0, "centre_eV": null, "lower_mark_eV": null, "upper_mark_eV": -0.3}, "La 4f": {"electrons_per_atom": 0.2, "centre_eV": -2.13, "lower_mark_eV": -5.2, "upper_mark_eV": -0.2}, "C 2p": {"electrons_per_atom": 3.2, "centre_eV": -1.45, "lower_mark_eV": -2.1, "upper_mark_eV": -1.2}, "Te 5s": {"electrons_per_atom": 1.6, "centre_eV": -11.54, "lower_mark_eV": -11.8, "upper_mark_eV": -11.2}, "Te 5p": {"electrons_per_atom": 4.4, "centre_eV": -3.23, "lower_mark_eV": -4.3, "upper_mark_eV": -2.0}, "S 3p": {"electrons_per_atom": 4.5, "centre_eV": -4.47, "lower_mark_eV": -5.0, "upper_mark_eV": -3.4}}, "states_at_the_fermi_level_per_eV_per_atom": 0.37, "mean_states_per_eV_per_atom_in_ranges_from_the_fermi_level": {"−1.5 to 0 eV": 0.48, "−0.3 to 0 eV": 0.44, "0 to 0.3 eV": 0.32, "0 to 1.5 eV": 0.59}, "shares_at_the_fermi_level_percent": {"La 5d": 77, "La 4f": 9, "Te 5p": 5, "C 2p": 3, "S 3p": 1, "the rest": 4}, "states_at_the_fermi_level_per_eV_per_atom_of_its_element": {"La 5d": 0.57, "La 4f": 0.07, "C 2p": 0.094, "Te 5s": 0.002, "Te 5p": 0.075, "S 3p": 0.028}}, "structure": {"cell": {"a": 7.324, "b": 4.196, "c": 7.715, "beta": 108.15}, "sites": [["La", "2m", 0.2424, 0, 0.7939], ["La", "2n", 0.215, 0.5, 0.2001], ["C", "1a", 0, 0, 0], ["Te", "1f", 0, 0.5, 0.5], ["Te", "1g", 0.5, 0, 0.5], ["S", "1e", 0.5, 0.5, 0]], "relaxed_in": "r²SCAN+rVV10", "starting_structure": "a calculated one from the Alexandria database"}, "ground_state": {"method": "r²SCAN+rVV10", "program": "our DFT code", "energy_above_hull_meV_per_atom": 26, "magnetic_order": "none"}, "notes_on_the_results": {"notes": ["Part of La 5d lies far down, among the s bands, which pull its lower mark down to −8.4 eV, and can pull its centre too, which comes out at −2.78 eV, so neither is given as a value.", "Within 1.5 eV of the Fermi level the density of states, per eV and atom and averaged over about 0.1 eV, is highest (1.64) at −1.45 eV. It stays above half of that from −1.63 to −1.23 eV, which reaches beyond those 1.5 eV. Within 1.5 eV of the Fermi level it is lowest (0.065) at −0.90 eV."]}, "run_times": {"this_property": ["Our DFT code, r²SCAN+rVV10 single point with density of states (8 atoms, 225 k-points, 1,440-point k-mesh for the density of states): 50 s on 16 vCPUs (AMD EPYC)."]}}